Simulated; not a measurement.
{"formula": "AgAuF4", "space_group": "I4/mcm", "property": "point defect", "of": {"defect": "O on F's site"}, "method": {"name": "HSE06 supercell at one k-point, with the atoms held where r²SCAN left them after a search in PBEsol, and corrected for its size", "program": "VASP 6.6.1, with our DFT code for the band gap and the permittivities, and pydefect 0.10.1 for the correction", "known_error": "Only two deep acceptors' levels were checked, which were 0.06 and 0.13 eV deeper than measured."}, "notes": ["Charges from +1 to −1 were calculated, in a supercell of 60 atoms whose images lie 10.5 Å apart. There, at one mean-value k-point, away from Γ, VASP relaxed eight defect structures with PBEsol, and then, with r²SCAN, the best at each charge that the defect held. A relaxation stops, often at its first step in the second functional, once it is predicted to gain under 4 meV more in the first or 8 meV in the second, and that gain is counted. One that runs out of steps may have up to 50 meV left. The size correction (after Kumagai and Oba) uses a static permittivity of 5.6 to 6.9 by axis.", "Only the nearest neighbours are listed, so longer bonds may be left out.", "The remaining notes are on the crystal's structure and ground state.", "r²SCAN puts Cu's and Ag's filled d levels too high, so such a compound's gap is typically 1 to 2 eV too narrow, and can close."], "caution": "Some of these results are doubtful; see the notes after them.", "values": {"host_band_gap_eV": 2.67, "stable_charges": [0, -1], "transition_levels": [{"charges": "0/-1", "above_valence_band_eV": 2.06, "below_conduction_band_eV": 0.6}]}, "structure": {"cell": {"a": 5.731, "c": 10.746}, "sites": [["Ag", "4a", 0, 0, 0.25], ["Au", "4d", 0, 0.5, 0], ["F", "16l", 0.1709, 0.6709, 0.1277]], "relaxed_in": "r²SCAN", "starting_structure": "a measured one from the Crystallography Open Database"}, "ground_state": {"method": "r²SCAN", "program": "our DFT code", "energy_above_hull_meV_per_atom": 0, "magnetic_order": "none"}, "notes_on_the_results": {"notes": ["VASP then ran HSE06 on three of the defect's structures and on the perfect cell, with the atoms held. Those are the states that were stable in r²SCAN or might become so, and the hybrid hasn't tested any other charge. The valence-band top is the perfect cell's highest level, moved by r²SCAN's step from its k-point to the true top, and the gap of 2.7 eV is HSE06's by our DFT code. These values leave out spin–orbit coupling, which narrows the ground state's gap by 0.03 eV.", "As the Fermi level rises through the gap, the defect's charge goes from 0 to −1. (0/−1) lies 2.06 eV above the valence-band top and 0.60 eV below the conduction-band bottom. No positive state was found to be stable in the gap (though the crossing (+1/0) lies only 0.34 eV inside the valence band).", "Counting from the valence-band top, the study from r²SCAN's energies, in the same gap, has (+1/0) at 0.48 eV; (0/−1) at 1.98 eV.", "At a charge of −1, it has 1 Au at 1.94 Å and 2 Ag at 2.19 Å, where F had 1 Au at 1.95 Å. At a charge of 0, with one unpaired electron and 89% of the atoms' spin on one O and two Ag, it has 1 Au at 1.93 Å and 2 Ag at 2.16 Å, where F had 1 Au at 1.95 Å.", "At a charge of −1, HSE06 leaves a force of 0.9 eV/Å, net of any in the perfect cell, on an atom, so that state might gain up to some tenths of an eV by relaxing.", "HSE06 often makes so wide a gap too narrow, by a few tenths of an eV or, in the widest, by over 2 eV, so levels may lie further from one edge or both than is given, and one just inside the true gap may be missed."]}, "run_times": {"this_property": ["Our DFT code, r²SCAN single point, 2 runs (12 atoms): 8 s (75 k-points) and 9 s (245 k-points) on 4 vCPUs (AMD EPYC).", "Our DFT code, HSE06 single point with band energies (12 atoms, 5×5×5 k-mesh, bands at 1 k-point): 54 s on 16 vCPUs (AMD EPYC).", "Our DFT code, r²SCAN single point with band energies (12 atoms, 5×5×5 k-mesh, bands at 4 k-points): 8 s on 4 vCPUs (AMD EPYC).", "Our DFT code, r²SCAN DFPT Γ-point phonons, permittivity and Born charges with their ground state (12 atoms, 147 k-points, further k-points of its own for the field's response): 42 s on 16 vCPUs (AMD EPYC).", "pydefect, finite-size charge corrections, 16 runs: 2 to 4 s each on 4 vCPUs, summing to 48 s.", "Its runs, timed or not, include those on the perfect crystal, and the semilocal search for the defect's structures."]}}